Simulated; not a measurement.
{"formula": "C10H12Cl2CuO6", "space_group": "C2/c", "property": "band gap and magnetic moments under pressure", "method": {"name": "r²SCAN+rVV10, from cells of slightly less and more volume with the shape and atoms relaxed, at 0 K", "program": "dft", "known_error": "In our tests of r²SCAN on nine mostly stiff crystals without moments, the gap's dE/d ln V was on average 1.0 eV from the measured one and its dE/dP 7 meV per GPa, though a soft crystal's error per GPa can be many times that, and those tests say nothing of a magnet's slopes."}, "notes": ["Its molecules, chains or layers are only weakly bound to one another, so the modulus, and any slope per GPa, is rough.", "The remaining notes are on the crystal's structure and ground state.", "r²SCAN binds monovalent Cu in oxides too weakly against divalent Cu and the metal, by about 0.1 eV for each Cu atom in our test against measurement. So it makes Cu₂O unstable against CuO and Cu, though the real one is stable. r²SCAN binds monovalent Cu in halides too weakly against divalent Cu and the metal, by 0.3 to 0.5 eV for each Cu atom in our tests against measurement. So it makes the real CuCl, CuBr and CuI unstable, and halides with less Cu too stable.", "Without a U, the gap in r²SCAN+rVV10 of a compound with moments on an open d shell can be several times too narrow.", "r²SCAN+rVV10 can choose the wrong magnetic order, or give one to a crystal that really has none."], "structure": {"cell": {"a": 17.075, "b": 7.626, "c": 9.987, "beta": 108.81}, "sites": [["Cu", "4e", 0, 0.057, 0.25], ["H", "8f", 0.098, 0.0835, 0.0753], ["H", "8f", 0.129, 0.2166, 0.6567], ["H", "8f", 0.1948, 0.113, 0.8109], ["H", "8f", 0.2026, 0.0772, 0.5094], ["H", "8f", 0.2258, 0.3072, 0.3506], ["H", "8f", 0.2672, 0.0392, 0.1576], ["C", "8f", 0.0303, 0.2861, 0.8244], ["C", "8f", 0.0305, 0.3972, 0.3246], ["C", "8f", 0.0603, 0.4439, 0.8913], ["C", "8f", 0.1668, 0.0998, 0.6964], ["C", "8f", 0.2316, 0.0814, 0.6241], ["O", "8f", 0.0502, 0.1358, 0.8794], ["O", "8f", 0.05, 0.2483, 0.3799], ["O", "8f", 0.115, 0.0524, 0.1752], ["Cl", "8f", 0.1307, 0.4424, 0.0589]], "relaxed_in": "r²SCAN+rVV10", "starting_structure": "a measured one from the Crystallography Open Database"}, "values": {"gap_slope_with_pressure_meV_per_GPa": -134, "gap_slope_with_log_volume_eV": 2.31, "least_direct_gap_slope_with_log_volume_eV": 2.31, "log_moment_slope_with_log_volume": null, "hydrostatic_bulk_modulus_GPa": 17.2}, "ground_state": {"method": "r²SCAN+rVV10", "program": "dft", "energy_above_hull_meV_per_atom": 262, "band_gap_eV": 0.93, "magnetic_order": "antiferromagnetic"}, "notes_on_the_results": {"notes": ["With 2% less and more volume (steps of 0.02 in ln V), and the shape and atoms relaxed, in the same magnetic order, the pressure changes by +0.37 and −0.31 GPa, which is a bulk modulus of 17.2 GPa. Each 1% of volume changes a by 0.47%, b by 0.04% and c by 0.55%, and the angles too.", "The r²SCAN+rVV10 gap changes by −47 meV when squeezed and by +46 meV when stretched, so dE/d ln V is 2.31 eV and dE/dP is −134.2 meV per GPa.", "The gap stays direct, so the least direct gap has nearly the same slope.", "The moments are too weak for a slope, at 0.037 μB per atom. From the squeezed cell to the stretched one, the integral of the spin density's size is 0.037, 0.037 and 0.037 μB per atom.", "The remaining notes are on the crystal's structure and ground state.", "Its volume ends 8% smaller than in the measured structure from which it began. The calculation leaves out thermal and zero-point expansion."]}, "run_times": {"this_property": ["r²SCAN+rVV10 relaxation in a fixed cell, 11 runs (124 atoms, 32 k-points, spin-polarised): from 1.9 min (5 steps) to 4.1 min (8 steps) on 16 vCPUs (AMD EPYC), summing to 32 min.", "r²SCAN+rVV10 single point with band energies, 3 runs (124 atoms, 32 k-points, spin-polarised): from 1.9 min (bands at 35 k-points) to 2.0 min (bands at 41 k-points) on 16 vCPUs (AMD EPYC), summing to 5.8 min.", "Together these used 10 vCPU-hours."]}}